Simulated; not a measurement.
{"formula": "RbAg3S2", "space_group": "C2/m", "property": "relaxed structure and formation energy", "method": {"name": "r²SCAN", "program": "dft", "known_error": "On compounds other than oxides and halides in our tests, it missed measured formation enthalpies by 0.06 eV per atom and volumes by 1.6% on average. Its competing phases and elements may have used one too. Put on one zero, their energies agreed within 0.13 meV per atom in nine of ten, but about one magnetic run in fifty ended in another state."}, "notes": ["A learned potential took the relaxation's first steps, and DFT finished it. No distortion of lower symmetry was looked for, except any that an order of spins or orbitals brings, so the crystal may be unstable against one.", "The hull is built from a list of measured and predicted phases of these elements, in the same method. Most of those were relaxed by a learned potential and then loosely by DFT, which in a few left the potential's cell as it was.", "In our tests the cohesive energies of 22 transition metals missed by 0.4 eV per atom on average, and a compound carries its elements' errors in proportion.", "A label such as Ag1 counts that element's sites, in the structure's order.", "The formation energy is relative to bcc Rb, fcc Ag and orthorhombic S₈.", "The relaxed crystal is itself among the listed phases, one from the Materials Project.", "r²SCAN puts Cu's and Ag's filled d levels too high, so such a compound's gap is typically 0.6 to 1.1 eV too narrow, and can close."], "caution": "Some of these results are doubtful; see the notes after them.", "values": {"formation_energy_eV_per_atom": -0.494, "energy_above_hull_meV_per_atom": 9, "cohesive_energy_eV_per_atom": 3.04, "band_gap_eV": 0.58, "gap_is_direct": false, "least_direct_gap_eV": 0.66, "density_g_per_cm3": 5.64, "volume_Å3_per_atom": 23.23, "magnetic_order": "none", "dimensions_of_bonding": 3, "is_polar": false, "nearest_neighbours_Å": {"Ag–S": 2.46, "Rb–S": 3.39}, "neighbours": {"Rb": "7 S at 3.39 to 3.62 Å", "Ag1": "3 S (2 at 2.59 and 1 at 2.65 Å) and 7 Ag at 2.94 to 3.20 Å", "Ag2": "2 S at 2.46 and 2.54 Å (121° apart) and 5 Ag (2 at 2.89, 2 at 2.96 and 1 at 3.02 Å) [2 more S at 3.32 Å]", "Ag3": "3 S (1 at 2.53 and 2 at 2.60 Å) and 6 Ag at 2.94 to 3.20 Å", "S1": "4 Ag (1 at 2.46, 2 at 2.60 and 1 at 2.65 Å) and 3 Rb (2 at 3.48 and 1 at 3.54 Å)", "S2": "4 Ag (1 at 2.53, 1 at 2.54 and 2 at 2.59 Å) and 4 Rb (2 at 3.39 and 2 at 3.62 Å) [SAg₄Rb₄ square antiprism]"}, "shortest_distances_of_other_pairs_Å": {"Rb–Ag": 3.72}, "lowest_mixture_of_other_formulas": [{"formula": "RbAg5S3", "space_group": "P-62c", "share_of_atoms": 0.75, "formation_energy_eV_per_atom": -0.402, "structure_is_from": "the Materials Project"}, {"formula": "RbAgS", "space_group": "Pnma", "share_of_atoms": 0.25, "formation_energy_eV_per_atom": -0.806, "structure_is_from": "Alexandria"}], "energy_above_that_mixture_meV_per_atom": 9}, "measured": ["Measured: volume 23.08 Å³/atom (diffraction)."], "structure": {"cell": {"a": 16.073, "b": 4.298, "c": 8.858, "beta": 114.34}, "sites": [["Rb", "4i", 0.1329, 0, 0.0414], ["Ag", "4i", 0.0604, 0, 0.4054], ["Ag", "4i", 0.3111, 0, 0.5865], ["Ag", "4i", 0.4025, 0, 0.3493], ["S", "4i", 0.1967, 0, 0.704], ["S", "4i", 0.4805, 0, 0.773]], "relaxed_in": "r²SCAN", "before_relaxation": {"source": "a calculated one from the Materials Project", "space_group": "C2/m", "cell": {"a": 16.222, "b": 4.344, "c": 8.975, "beta": 114.74}, "sites": [["Rb", "4i", 0.1345, 0, 0.0445], ["Ag", "4i", 0.0573, 0, 0.3998], ["Ag", "4i", 0.3126, 0, 0.5832], ["Ag", "4i", 0.4016, 0, 0.3464], ["S", "4i", 0.1968, 0, 0.697], ["S", "4i", 0.4825, 0, 0.7747]]}}, "notes_on_the_results": {"notes": ["With a gap as narrow as this crystal's, r²SCAN can put the wrong valley lowest, as it does in Ge.", "Through their 3 S, Ag1 and Ag3 each share corners with 9 Ag (Ag–S–Ag 68 to 121°). Through its 2 S, Ag2 shares corners with 6 Ag (Ag–S–Ag 71 to 121°). That count leaves out Rb.", "Another structure of this formula, one from OQMD in space group P-3m1, lies 6 meV per atom below the crystal. That structure has a formation energy of −0.500 eV per atom and 29.0 Å³ per atom, and is listed with 6 atoms in its primitive cell. On its own mesh of k-points, that structure's gap is 2.2 eV in r²SCAN.", "No moments survive from a start with parallel spins.", "The band gap is indirect, from the zone-boundary point k = (1, 0, −0.5) to Γ. The least direct gap lies at Γ. Here k is in the reciprocal axes of the conventional cell."]}, "run_times": {"relaxation_and_ground_state": ["r²SCAN single point, 2 runs (12 atoms): 15 s (144 k-points) and 16 s (36 k-points, spin-polarised) on 4 vCPUs (AMD EPYC).", "r²SCAN single point (12 atoms, 192 k-points): 10 s on 16 vCPUs (AMD EPYC).", "r²SCAN relaxation (12 atoms, 80 k-points, 5 steps): 10 s on 16 vCPUs (AMD EPYC).", "r²SCAN single point with band energies (12 atoms, 96 k-points, bands at 158 k-points): 13 s on 16 vCPUs (AMD EPYC).", "r²SCAN single point with band energies (12 atoms, 96 k-points, bands at 30 k-points): 19 s on 4 vCPUs (AMD EPYC).", "Together these used 12 vCPU-minutes."]}}